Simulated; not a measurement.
{"material": "amorphous Si₄₂Hf₃₂Ge₂₆ oxide", "nominal_atomic_percent": {"Ge": 8.67, "Hf": 10.67, "O": 66.67, "Si": 14.0}, "how_its_cells_were_made": "The learned potential PET-MAD-S 1.6 cooled 6 melts of about 100 atoms (starting temperature 4200 to 4500 K) at 92 to 99 K/ps, with its pressure corrected to DFT's, to 45% of their starting temperature, and then to 300 K in a few ps. VASP, in r²SCAN+rVV10 without spin, then relaxed each glass's atoms and volume at 0 K. Springs kept the hot anions from pairing. So fast a quench leaves more disorder than a real glass has, and the composition may really crystallise or unmix.", "cell": "Number 1 of 6. One cell's values scatter about the glass's.", "atoms_in_the_cell": {"Ge": 9, "Hf": 11, "O": 68, "Si": 14}, "structure": {"method": "A learned potential's quench, last relaxed in r²SCAN+rVV10 by our DFT code.", "cubic_cell_side_angstrom": 11.316, "positions_angstrom": {"Ge": [[11.22, 5.31, 5.11], [6.83, 0.26, 3.91], [3.89, 8.93, 5.48], [8.63, 3.41, 10.87], [8.28, 10.17, 8.78], [4.2, 4.73, 3.11], [2.69, 4.22, 0.78], [1.97, 1.4, 5.34], [2.22, 9.06, 1.14]], "Hf": [[9.35, 9.61, 5.62], [9.01, 0.97, 1.17], [4.61, 6.17, 9.99], [5.42, 2.92, 5.22], [9.94, 9.38, 0.36], [0.54, 11.1, 7.32], [8.21, 6.1, 6.32], [8.88, 5.91, 2.52], [10.21, 2.75, 7.02], [2.7, 4.28, 6.68], [0.27, 7.68, 2.69]], "O": [[1.81, 10.62, 8.72], [6.72, 9.71, 8.2], [1.76, 4.41, 8.38], [8.44, 1.92, 7.22], [9.3, 10.48, 7.4], [0.11, 9.18, 6.83], [6.28, 5.62, 6.36], [2.1, 11.13, 6.0], [10.35, 0.85, 2.55], [8.03, 0.47, 9.5], [10.36, 3.86, 8.59], [7.75, 2.53, 0.74], [9.86, 2.33, 4.7], [10.7, 1.08, 8.58], [5.34, 7.47, 8.56], [1.32, 4.65, 11.09], [0.47, 9.45, 1.53], [2.56, 4.55, 2.52], [4.29, 10.0, 4.2], [7.9, 10.36, 4.53], [3.52, 10.03, 1.73], [8.55, 7.99, 6.31], [1.05, 1.51, 3.88], [10.66, 11.26, 5.19], [5.72, 8.58, 2.37], [7.91, 1.5, 3.15], [7.27, 6.49, 1.62], [11.04, 8.57, 4.43], [4.91, 6.22, 2.67], [4.57, 3.41, 7.14], [2.16, 9.08, 10.74], [2.24, 8.34, 5.25], [3.58, 6.02, 7.02], [5.27, 7.33, 0.14], [8.94, 3.92, 2.77], [4.91, 7.54, 5.21], [11.02, 5.85, 3.44], [4.18, 4.95, 4.94], [1.2, 4.23, 5.34], [4.37, 9.52, 7.0], [11.3, 6.14, 9.44], [3.64, 2.43, 9.44], [5.14, 3.28, 3.28], [10.6, 11.26, 11.07], [8.57, 10.37, 1.23], [2.68, 6.46, 9.72], [3.26, 2.51, 5.37], [0.73, 1.87, 6.63], [2.12, 7.53, 1.99], [4.37, 9.76, 9.48], [9.09, 9.14, 9.93], [5.42, 4.44, 9.32], [3.16, 0.21, 10.8], [0.37, 6.68, 6.11], [7.4, 3.42, 4.97], [7.88, 3.16, 9.35], [5.89, 1.04, 5.13], [8.85, 5.97, 8.23], [4.14, 4.95, 0.28], [9.97, 7.55, 1.55], [1.19, 1.79, 10.23], [5.98, 1.81, 8.44], [8.44, 6.32, 4.29], [2.91, 2.48, 0.72], [10.05, 2.28, 11.04], [9.29, 5.02, 10.76], [9.83, 4.64, 5.97], [5.85, 11.15, 2.54]], "Si": [[4.95, 3.05, 8.69], [4.81, 6.14, 5.98], [8.47, 2.89, 3.91], [1.46, 5.43, 9.63], [9.92, 5.31, 9.21], [5.78, 7.12, 1.64], [11.02, 1.25, 10.16], [0.72, 8.2, 5.73], [5.24, 9.04, 8.31], [10.81, 1.09, 4.06], [2.76, 1.75, 10.62], [7.59, 1.77, 8.59], [4.84, 9.88, 2.67], [2.9, 10.24, 9.85]]}}, "density": {"method": "The volume that VASP's r²SCAN+rVV10 gave after the learned potential's quench.", "known_error": "It was 4% from the measured density (root mean square) in 45 oxide glasses and dense films.", "g_per_cm3": 4.7}, "thermal_conductivity": {"method": "Calculated by the harmonic theory of Allen and Feldman, in r²SCAN+rVV10 without spin, by our plane-wave PAW DFT code. That relaxed the cell's atoms again at its volume, to 0.003 eV/Å, and found its force constants by perturbation theory, at 500 eV and Γ. They were interpolated to 4×4×4 wavevectors, with the long-ranged forces of the Born charges. A mode's diffusivity sums its couplings to the others by the heat flux, and we gave that sum's delta function a Gaussian's standard deviation of 1.2 meV, which is four spacings of the lower half of the modes. The modes have Bose–Einstein statistics, and the structure is frozen at every temperature. Anharmonicity, the long free paths of sound waves, any electrons' heat and a film's interfaces are left out.", "known_error": "It usually reads low, and it failed its check on films. For about 55 bulk oxide glasses at room temperature, it gave a median 0.8 of the measured value, and 0.65 to 1.1 for eight in ten. About a quarter of those were measured as diffusivities, which we multiplied by our own heat capacities. For 19 oxide and nitride films the median was 0.8 too, but that range was 0.5 to 1.6, and it predicted the changes between one laboratory's films no better than assuming none. In–Zn and In–Ga–Zn oxides read 0.45 to 0.75, and no oxide of Hf or Zr could be checked. Other temperatures are nearly unchecked, and the cold values can be much lower still, as Si₃N₄'s was at 100 K.", "cautions": ["Some of these results are doubtful; see the notes after them."], "at_300_k_w_per_m_k": 0.566, "along_x_y_and_z_at_300_k_w_per_m_k": [0.612, 0.522, 0.565], "by_temperature_w_per_m_k": {"100 K": 0.33, "150 K": 0.425, "200 K": 0.488, "250 K": 0.533, "300 K": 0.566, "400 K": 0.613, "500 K": 0.642, "600 K": 0.662}, "notes_on_the_results": {"cautions": ["In this cell, some interpolated modes away from Γ are imaginary, and are left out."]}}, "dielectric_response": {"method": "Perturbation theory in r²SCAN+rVV10 by our DFT code, on a shifted 2×2×2 mesh, with the ions' part from the harmonic modes at Γ. One soft mode can dominate that part in a cell.", "known_error": "These weren't themselves checked against measurements. In 356 oxide cells both constants were a median 2% above those of a method in VASP, whose static constant erred by about 25% against measured oxides. That one was 1.6 to 1.8 times too high for five of nine films with much La or Zr, and only 0.4 to 0.6 of the four highest measured constants, those of Nb₂O₅, SrTa₂O₆, LaLuO₃ and a bismuth borate.", "electronic_dielectric_constant": 2.86, "static_dielectric_constant": 7.44, "mean_born_charges_e": {"Ge": 3.31, "Hf": 4.38, "O": -1.85, "Si": 3.42}}, "run_times": ["r²SCAN+rVV10 relaxation, perturbation theory with a field and Allen–Feldman sums in our DFT code (102 atoms): 690 s on 16 vCPUs (AMD EPYC)."]}